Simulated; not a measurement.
{"title": "HCl splitting its H–Cl bond, from starts over Al and O, on bare α-Al₂O₃(0001)", "sort": "an etchant's dissociation", "process": "chemical etching, by neutral molecules or atoms in a vacuum, with no ions, light or solvent", "equation": "the surface + HCl(g) → Cl (on 1 Al) + H (on 1 O)", "notation": "A star marks an atom that is bound to the rest of the solid, a dot a dangling bond, and (g) one molecule or atom in the gas.", "surface": "bare α-Al₂O₃(0001).", "molecules": ["HCl, hydrogen chloride"], "series": [{"series": "A molecule parts over two of the surface's atoms (the proton's relay: none; the surface: bare α-Al₂O₃(0001); the atoms to which its halves are drawn: Al and O)", "what_changes": "the etchant", "here": "HCl"}, {"series": "A molecule parts over two of the surface's atoms (the etchant: HCl; the proton's relay: none; the atoms to which its halves are drawn: a cation and O)", "what_changes": "the surface and its site", "here": "bare α-Al₂O₃(0001); Al and O"}, {"series": "A molecule parts over two of the surface's atoms (the etchant: HCl; the proton's relay: none; the surface: bare α-Al₂O₃(0001); the atoms to which its halves are drawn: Al and O; the earlier steps' gas: HCl)", "what_changes": "the number of earlier steps on that atom", "here": "0"}], "method": {"slab": "The slab was cut from the bulk crystal, with 4 Al–O₃–Al layers, of which the lowest is held. Its back is bare and relaxed. For this record DFT relaxed all but the 35 held atoms of the slab's 140 (Al₅₆O₈₄), in a periodic cell of 12.58 by 12.58 Å at 120° (1.37 nm²) that is 22.5 Å high.", "dft": "Plane-wave PAW DFT, with a cutoff of 540 eV (around which the plane waves fade out), the Γ point alone, Gaussian smearing of 0.01 eV and a dipole correction. Each gas is one molecule in a box, at the same cutoff. Structures were converged on r²SCAN+rVV10's own forces, to 0.03 eV/Å unless a doubt says otherwise, by our optimiser, in which a learned potential only chooses the next point. Each energy is then a single point with a search for lower electronic states, magnetic ones included. The values in HSE06-D3(BJ), rev-vdW-DF2, RPBE and ωB97M-V are such single points on r²SCAN+rVV10's structures, and not those methods' own minima or saddles. RPBE has no dispersion term, so can put a state that dispersion binds, as it does a large adsorbed molecule, far too high.", "search": "Paths were searched with the potential PET-MAD (PET-MAD-S 1.6, learned from r²SCAN without spin), with D3(BJ) added. From 6 choices of reacting atoms it relaxed 80 poses with the bonds half made, tried to climb from 6 of them to saddles, and drove the bonds from 10 other starts, and found 10 paths, repeats included. The choices were of these sorts: over two bonded atoms; over two atoms that aren't bonded. One of the lowest paths was then tried in DFT. A lower path, or another reaction altogether, may exist. Any barrier between the gas and the path's start wasn't searched for in DFT. Beside those counts, a second search from 27 new starts, with another learned potential, offered DFT no further path.", "zero_point_terms": "They are harmonic, from the vibrations of 8 atoms at and around the reacting bonds, with all the others held."}, "known_errors": ["This sort of step hasn't been checked against measurements. Where 17 saddles from the same search were set against experiments, mostly for small molecules on silicon and metals, r²SCAN+rVV10's energy from the gas was off by 0.38 eV on average (70% of their mean size), and too low in 16.", "In a random 44 steps with a whole barrier, a harder search from another seed moved that by a mean 0.04 eV (3%), and lowered no highest saddle by over 0.05 eV, but in two it found only a barrier 0.3 or 0.5 eV (5 or 48%) higher. Of eight with a partial or stray path, it lowered one by 1.05 eV (75% of those barriers' mean). Of 11 with no barrier, it gave a saddle in one. ", "Energies are electronic ones, extrapolated to no smearing, with no zero-point, thermal or entropy terms and no spin–orbit coupling. They hold for this slab and coverage, and the slab's size wasn't varied for this case."], "reacting_bonds": {"mechanism_searched": "The molecule's Cl is drawn towards Al, but may end elsewhere. Its H is drawn towards O, but may end elsewhere.", "site_and_mechanism": "over two bonded atoms", "bonds_to_break": ["Cl141–H142"], "pairs_that_the_search_drew_together": ["Al134–Cl141", "O113–H142"]}, "outcome": "No barrier was found along this path. DFT followed it downhill to the reacted state. It starts 0.24 eV below the reactants apart, with the gas's nearest atom 2.7 Å from one of the surface's.", "values": [{"quantity": "barrier from the path's start to its end", "definition": "No saddle was found, in r²SCAN+rVV10. The other methods didn't test that.", "eV": {"r²SCAN+rVV10": 0.0}}, {"quantity": "reaction energy", "definition": "The energy of the path's end less that of the reactants apart. It's negative where the step releases energy. The product is the minimum in which this path ends, and may not be the lowest.", "eV": {"r²SCAN+rVV10": -2.25, "HSE06-D3(BJ)": -2.28, "rev-vdW-DF2": -2.06, "RPBE": -1.81, "ωB97M-V": -2.19}, "agreement": "The slab's 4 methods with dispersion agree on the sign, and span 0.22 eV, or 10% of r²SCAN+rVV10's value. RPBE, without dispersion, has the same sign as r²SCAN+rVV10.", "zero_point_term_to_add_eV": {"r²SCAN+rVV10": 0.16}}], "notes": ["A separate search over sites and conformers found no product of this equation alone that lies more than 0.05 eV below this path's."], "states": {"about": "All of these are r²SCAN+rVV10's, unless a key names another method. An atom's number is its place in the cell, and a bonded neighbour is any atom within about 1.3 times the sum of the covalent radii, which at a saddle can be a mere contact. Energies count from the surface before the step, with any arriving gas far away. Stiff vibrations are the harmonic ones above 1300 cm⁻¹, of the atoms around the reacting bonds alone. A slab's gap and edges are those of the whole thin slab at its k-points, surface states and underside included, so they aren't the material's own. Where a molecule has no bound empty level, its LUMO is a state of its box. The dipole is the whole cell's, and is positive where its positive end is on top.", "in_order": [{"state": "the surface before the step", "is": "a minimum", "bonded_neighbours_Å": {"O113": "Al134 1.69, Al109 1.80, Al99 1.89", "Al134": "O113 1.69, O121 1.69, O132 1.69"}, "bader_charges_e": {"O113": -1.71, "Al134": 2.55}, "gap_eV": {"r²SCAN+rVV10": 5.37, "HSE06-D3(BJ)": 6.18}, "band_edges_from_the_vacuum_eV": {"r²SCAN+rVV10": {"highest_filled": -6.65, "lowest_empty": -1.28}, "HSE06-D3(BJ)": {"highest_filled": -7.37, "lowest_empty": -1.19}}, "dipole_e_Å": 0.01}, {"state": "the arriving gas", "is": "a molecule of HCl", "lengths_Å": {"Cl141–H142": 1.28}, "stiff_vibrations_per_cm": [2974], "bonded_neighbours_Å": {"Cl141": "H142 1.28", "H142": "Cl141 1.28"}, "bader_charges_e": {"Cl141": -0.29, "H142": 0.29}, "homo_lumo_gap_eV": {"r²SCAN+rVV10": 7.77, "HSE06-D3(BJ)": 8.29}}, {"state": "the path's start", "is": "no minimum, but the point from which DFT's free relaxation began, as the potential's search placed it", "energy_eV": -0.24, "lengths_Å": {"Cl141–H142": 1.29, "Al134–Cl141": 4.1, "O113–H142": 2.69}}, {"state": "the path's end", "is": "a minimum", "energy_eV": -2.25, "lengths_Å": {"Cl141–H142": 2.88, "Al134–Cl141": 2.12, "O113–H142": 0.97}, "stiff_vibrations_per_cm": [3684], "bonded_neighbours_Å": {"O113": "H142 0.97, Al134 1.87, Al109 1.90, Al99 2.09", "Al134": "O121 1.72, O132 1.72, O113 1.87, Cl141 2.12", "Cl141": "Al134 2.12", "H142": "O113 0.97"}, "bader_charges_e": {"O113": -1.52, "Al134": 2.56, "Cl141": -0.85, "H142": 0.63, "sum over the atoms from the gas": -0.22}, "gap_eV": {"r²SCAN+rVV10": 5.17, "HSE06-D3(BJ)": 6.02}, "dipole_e_Å": -0.53}]}, "structures": {"about": "Positions in Å of the reacting groups and the atoms that hold them, with the vacuum along +z. The minima and saddles are r²SCAN+rVV10's. The slab is periodic in its plane, so two bonded atoms may be printed a cell apart.", "the path's start": "Al99 2.69 0.52 11.48; Al109 3.59 3.11 11.76; O113 2.47 2.00 12.65; O121 0.62 4.25 12.62; O132 -0.40 1.53 12.62; Al134 0.90 2.60 12.79; Cl141 2.37 1.40 16.43; H142 2.77 1.25 15.22", "the path's end": "Al99 2.68 0.47 11.37; Al109 3.59 3.16 11.73; O113 2.42 2.04 12.71; O121 0.63 4.22 12.59; O132 -0.36 1.58 12.57; Al134 0.76 2.66 13.32; Cl141 0.95 2.54 15.42; H142 2.86 1.62 13.46"}, "run_times": ["search for the step's paths with the learned potential PET-MAD and D3(BJ) (142 atoms): 951 s on 16 vCPUs (AMD EPYC).", "starts for a second search with the learned potential PET-MAD and D3(BJ) (142 atoms): 371 s on 8 vCPUs (AMD EPYC).", "searches for saddles and their ends with a learned potential, and not DFT (142 atoms): 16 s on one shared H100.", "r²SCAN+rVV10 relaxation, with the learned potential PET-MAD choosing the steps, 4 runs (140 to 142 atoms): 32 to 151 s each on 16 vCPUs (AMD EPYC, Intel Xeon).", "r²SCAN+rVV10 single point, with a search for lower electronic states, 6 runs (140 to 142 atoms): 39 to 79 s each on 16 vCPUs (AMD EPYC, Intel Xeon).", "r²SCAN+rVV10 relaxation of a molecule in the DFT code, with the learned potential PET-MAD choosing the steps (2 atoms): 11 s on 8 vCPUs (AMD EPYC).", "r²SCAN+rVV10 single point of a molecule in the DFT code, with a search for lower electronic states (2 atoms): 15 s on 8 vCPUs (AMD EPYC).", "r²SCAN+rVV10 search for saddles and their ends in the DFT code, with the learned potential PET-MAD choosing the steps (142 atoms): 136 s on 16 vCPUs (AMD EPYC).", "search for the lowest product with the learned potential PET-MAD and D3(BJ) (142 atoms): 451 s on 16 vCPUs (AMD EPYC).", "rev-vdW-DF2 single point of a molecule in the DFT code, with a search for lower electronic states (2 atoms): 12 s on 8 vCPUs (AMD EPYC).", "RPBE single point of a molecule in the DFT code, with a search for lower electronic states (2 atoms): 6 s on 8 vCPUs (AMD EPYC).", "HSE06-D3(BJ) single point of a molecule in the DFT code, with a search for lower electronic states (2 atoms): 14 s on 8 vCPUs (AMD EPYC).", "ωB97M-V single point of a molecule in the DFT code, with a search for lower electronic states (2 atoms): 33 s on 8 vCPUs (AMD EPYC).", "rev-vdW-DF2 single point, with a search for lower electronic states, 2 runs (140 to 142 atoms): 29 to 39 s each on 16 vCPUs (AMD EPYC).", "RPBE single point, with a search for lower electronic states, 2 runs (140 to 142 atoms): 19 to 24 s each on 16 vCPUs (AMD EPYC).", "HSE06-D3(BJ) single point, with a search for lower electronic states, 2 runs (140 to 142 atoms): 16 s each on one H200.", "ωB97M-V single point, with a search for lower electronic states, 2 runs (140 to 142 atoms): 21 s each on one H200.", "r²SCAN+rVV10 force constants by finite differences in the DFT code, 2 runs (140 to 142 atoms): 180 to 261 s each on 16 vCPUs (AMD EPYC).", "r²SCAN+rVV10 force constants by finite differences in the DFT code (2 atoms): 27 s on 8 vCPUs (AMD EPYC)."]}